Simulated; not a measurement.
{"formula": "Ba2InGaO5", "space_group": "Cmc2_1", "property": "band gap", "method": {"name": "HSE06, without phonons or spin–orbit coupling, but for the values that name the coupling", "program": "dft", "known_error": "In our tests on 31 oxides and halides of Zn, Cd, Ga, In, Ge, Sn or Sb, HSE06's gap was nearly always narrower than the measured one, by 0.55 eV on average."}, "notes": ["Coordinates of k are in the reciprocal axes of the conventional cell."], "caution": "The crystal's structure or ground state is in some doubt; see the notes after the results.", "structure": {"cell": {"a": 3.409, "b": 15.148, "c": 11.095}, "sites": [["Ba", "4a", 0, 0.1105, 0], ["Ba", "4a", 0, 0.134, 0.3605], ["In", "4a", 0, 0.2115, 0.6504], ["Ga", "4a", 0, 0.4431, 0.2369], ["O", "4a", 0, 0.0524, 0.6568], ["O", "4a", 0, 0.2906, 0.0259], ["O", "4a", 0, 0.3217, 0.2791], ["O", "4a", 0, 0.3488, 0.6738], ["O", "4a", 0, 0.4998, 0.3803]], "relaxed_in": "r²SCAN", "starting_structure": "a calculated one from the Alexandria database"}, "values": {"band_gap_eV": 3.74, "gap_type": "indirect, but nearly direct", "valence_top_at": "zone-boundary point k = (0.5, 0.5, 0)", "conduction_bottom_at": "Γ", "least_direct_gap_eV": 3.75, "least_direct_gap_at": "Γ", "band_gap_with_spin_orbit_eV": 3.71}, "ground_state": {"method": "r²SCAN", "program": "dft", "energy_above_hull_meV_per_atom": 90, "band_gap_eV": 2.76, "magnetic_order": "none"}, "notes_on_the_results": {"notes": ["The gap with spin–orbit coupling is HSE06's, less the 0.03 eV that the coupling takes from the gap in r²SCAN on this structure.", "The remaining notes are on the crystal's structure and ground state.", "The crystal lies 90 meV per atom above another structure of this formula, one from the Materials Project in space group Imma."]}, "run_times": {"this_property": ["HSE06 single point with band energies (18 atoms, 40 k-points, bands at 4 k-points): 35 s on 16 vCPUs (AMD EPYC).", "r²SCAN+SOC single point with band energies (18 atoms, 40 k-points, with a search for the band edges over many further k-points): 51 s on 16 vCPUs (AMD EPYC).", "Together these used 23 vCPU-minutes.", "Of these, the runs added for a study of the band edges with spin–orbit coupling (methods run: r²SCAN+SOC) used 14 vCPU-minutes.", "A calculation may also rest on runs that weren't added for it."]}}